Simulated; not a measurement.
{"formula": "La8Au2C", "space_group": "C2/m", "property": "Bader charges", "method": {"name": "r²SCAN, with Bader's analysis of the density", "program": "our DFT code", "known_error": "In our tests on over 100 crystals, our DFT code's and VASP's mean charges of an element differed by 0.01 e in the median, and by about 0.3 e at most, in perchlorates, where our DFT code's match a calculation with all the electrons."}, "notes": ["Sites are numbered by element in the order of the structure's list, and are given only where an element's atoms differ by 0.05 e or more.", "A Bader charge is not an oxidation state: in a salt it's usually smaller, and in an alloy it also counts how the atoms share the space.", "Our own script averages the atoms' charges, and gives any maximum of the density on a bond between two like atoms of a non-metal or metalloid to those atoms.", "Electrons between the atoms, as in an electride, count as an atom's unless the density has a maximum there.", "The values leave out spin–orbit coupling.", "The remaining notes are on the crystal's structure and ground state.", "r²SCAN can give a metal moments that are too large, or that the real one lacks, and can choose the wrong order."], "values": {"mean_charges_e": {"La": 0.72, "Au": -1.87, "C": -2.02}, "charges_of_unlike_sites_e": {"La1": 0.26, "La2": 1.02, "La3": 0.6, "La4": 0.99}, "mean_basin_volumes_Å3": {"La": 32.6, "Au": 37.4, "C": 19.3}}, "structure": {"cell": {"a": 19.222, "b": 3.954, "c": 9.366, "beta": 94.43}, "sites": [["La", "4i", 0.0924, 0, 0.528], ["La", "4i", 0.1346, 0, 0.9863], ["La", "4i", 0.2824, 0, 0.6651], ["La", "4i", 0.4835, 0, 0.8072], ["Au", "4i", 0.3329, 0, 0.2588], ["C", "2a", 0, 0, 0]], "relaxed_in": "r²SCAN", "starting_structure": "a calculated one from the Alexandria database"}, "ground_state": {"method": "r²SCAN", "program": "our DFT code", "energy_above_hull_meV_per_atom": 42, "magnetic_order": "antiferromagnetic"}, "run_times": {"this_property": ["Our DFT code, r²SCAN single point with Bader charges (22 atoms, 135 k-points, spin-polarised): 15 min on 16 vCPUs (AMD EPYC)."]}}